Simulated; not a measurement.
{"title": "On HfF₄(100), one Hf atom takes 4 OH in exchange for the surface's halide", "sort": "ligand exchange", "process": "A model of a step in thermal atomic layer etching. Materials and reagents are varied systematically, so this pair needn't be a known or workable etch.", "surface": "HfF₄(100). The reacting atom is one of the top Hf atoms, chosen for its low coordination. It starts with 6 F as neighbours, of which 1 F is terminal.", "notation": "Each energy is that of its equation's right side less the left, so it's negative where energy is released. What isn't in square brackets is a gas.", "series": [{"series": "On fluorides and fluorinated surfaces, a metal atom takes 4 OH in exchange for the surface's halide", "what_changes": "the surface", "here": "HfF₄(100)"}, {"series": "On HfF₄(100), one Hf atom takes 4 of an anionic ligand in exchange for the surface's halide", "what_changes": "the ligand", "here": "OH"}, {"series": "On HfF₄(100), one Hf atom takes one OH after another", "what_changes": "their number", "here": 4}, {"series": "On fluorides and fluorinated surfaces, a metal atom takes as many OH as its valence", "what_changes": "the surface", "here": "HfF₄(100)"}], "method": {"slab": "The slab was cut from the crystal, at r²SCAN+rVV10's lattice, as a stoichiometric and nonpolar one whose ending the learned potential PET-MAD chose. Both its sides were relaxed in r²SCAN+rVV10 before its lowest atoms were held. For this record DFT relaxed all but the 54 held atoms of the slab's 160 (Hf₃₂F₁₂₈), in a periodic cell of 12.51 by 12.51 Å at 104° (1.52 nm²) that is 32.5 Å high.", "dft": "Plane-wave PAW DFT in our DFT code, with a cutoff of 570 eV (around which the plane waves fade out), the Γ point alone, Gaussian smearing of 0.02 eV and a dipole correction. Each gas is one molecule in a box, at the same cutoff. Structures were converged on r²SCAN+rVV10's own forces, to 0.03 eV/Å unless a doubt says otherwise, by our optimiser, in which a learned potential only chooses the next point. Each energy is then a single point with a search for lower electronic states, magnetic ones included. The values in HSE06-D3(BJ), rev-vdW-DF2, RPBE and ωB97M-V are such single points on r²SCAN+rVV10's structures, and not those methods' own minima or saddles. RPBE has no dispersion term, so can put a state that dispersion binds, as it does a large adsorbed molecule, far too high.", "search": "Each changed surface was searched with the potential PET-MAD-S 1.6, learned from r²SCAN without spin, with D3(BJ) added, in 432 to 480 relaxations from random starts, short hot dynamics, ligands placed anew and hops of anions. Only forms in which every ligand is whole and bonded to the reacting atom, and no other metal atom has moved by over 1.6 Å, were counted. Those counts include a deeper search, from new starts and with more moves of anions, for the surface with 3 OH on its Hf atom and 3 F fewer, the surface with 4 OH on its Hf atom and 4 F fewer and the surface without its Hf atom and 4 F. The vacancy was also searched without the limit on moves, which gained 0.1 eV at most. Molecules' shapes and spins were searched with the learned potential OrbMol-v2. DFT relaxed the lowest one or few of each, and its own lowest is given. A lower form may exist.", "crystal": "The bulk crystal is HfF₄ in the space group C2/c, relaxed in r²SCAN+rVV10, with a 3×3×4 mesh of k-points."}, "known_errors": ["This sort missed our check against the temperatures at which chlorosilanes and TiCl₄ begin to etch fluoride powders, which tests only an order. Over 17 cases, the energy of an atom's whole removal from one flat face in r²SCAN+rVV10 put 28 of 38 like pairs (74%) in the measured order, where the mark was 75% and chance gives 50%. Those cases rest on seven slabs, and no other ligand or sort of surface was tested.", "A search with twice the effort and another seed led DFT to a form of one of the changed surfaces over 0.1 eV lower in 11 of 46 repeated cases (by up to 1.33 eV). Those repeats were made without any deeper search. On halides, slabs with 1.5 to 2.1 times the atoms changed 12 cases' energies by 0.076 eV on average (2.1% of their mean size), and by at most 0.22. VASP, on the same structures and where it found the same total moments, changed 26 cases' energies by 0.035 eV on average (1.3% of their mean size), and by at most 0.18. A finer k-mesh changed 24 cases' energies by 0.007 eV on average (0.2% of their mean size), and by at most 0.08.", "With two or more ligands on the atom, one search alone can miss a far lower form. ", "Molecules and crystals passed our check of the changes between like cases, against measured or tabulated enthalpies, which include the vibrations that these energies lack. r²SCAN+rVV10's mean errors, with their shares of the enthalpies' mean size, were 0.17 eV (5%) for 19 sublimations of halides, 0.10 eV (9%) for 13 gaseous dimers and adducts, 0.31 eV (33%) for 9 gas reactions that each exchange two to four F for Cl (half of it from InF₃ alone) and 0.33 eV (35%) for 4 reactions that form gaseous acetylacetonates. In the first two groups its values mostly lie above the enthalpies. On r²SCAN+rVV10's structures the four shares were 4, 8, 50 and 52% in HSE06-D3(BJ); 11, 10, 39 and 46% in rev-vdW-DF2; 43, 42, 41 and 53% in RPBE; 4, 5, 35 and 24% in ωB97M-V.", "Energies are electronic ones, extrapolated to no smearing, with no zero-point, thermal or entropy terms and no spin–orbit coupling. They hold for this slab and coverage, and the slab's size wasn't varied for this case.", "These are differences between minima. No barrier was calculated, nor any decomposition of the ligands, and each gas is the one written molecule, though some would condense or form larger ones."], "values": [{"quantity": "energy to take up the last ligand from its acid", "definition": "[the surface with 3 OH on its Hf atom and 3 F fewer] + H₂O → [the surface with 4 OH on its Hf atom and 4 F fewer] + HF", "eV": {"r²SCAN+rVV10": 0.41, "HSE06-D3(BJ)": 0.38, "rev-vdW-DF2": 0.38, "RPBE": 0.55, "ωB97M-V": 0.39}, "agreement": "The 4 methods with dispersion agree on the sign, and span 0.03 eV, or 7% of r²SCAN+rVV10's value. RPBE, without dispersion, has the same sign as r²SCAN+rVV10."}, {"quantity": "energy for the atom to leave with its ligands", "definition": "[the surface with 4 OH on its Hf atom and 4 F fewer] → [the surface without its Hf atom and 4 F] + Hf(OH)₄", "eV": {"r²SCAN+rVV10": 4.67, "HSE06-D3(BJ)": 4.26, "rev-vdW-DF2": 3.75, "RPBE": 1.58, "ωB97M-V": 4.7}, "agreement": "The 4 methods with dispersion agree on the sign, and span 0.95 eV, or 20% of r²SCAN+rVV10's value. RPBE, without dispersion, has the same sign as r²SCAN+rVV10."}, {"quantity": "energy for the atom to leave as its plain halide", "definition": "[the starting surface] → [the surface without its Hf atom and 4 F] + HfF₄", "eV": {"r²SCAN+rVV10": 3.65, "HSE06-D3(BJ)": 3.23, "rev-vdW-DF2": 2.69, "RPBE": 0.81, "ωB97M-V": 3.69}, "agreement": "The 4 methods with dispersion agree on the sign, and span 1.00 eV, or 27% of r²SCAN+rVV10's value. RPBE, without dispersion, has the same sign as r²SCAN+rVV10."}, {"quantity": "energy of the whole removal from this site", "definition": "[the starting surface] + 4 H₂O → [the surface without its Hf atom and 4 F] + Hf(OH)₄ + 4 HF", "eV": {"r²SCAN+rVV10": 5.91, "HSE06-D3(BJ)": 5.35, "rev-vdW-DF2": 4.88, "RPBE": 3.19, "ωB97M-V": 5.8}, "agreement": "The 4 methods with dispersion agree on the sign, and span 1.03 eV, or 17% of r²SCAN+rVV10's value. RPBE, without dispersion, has the same sign as r²SCAN+rVV10."}, {"quantity": "energy of the whole removal from the bulk crystal", "definition": "[one Hf atom's share of the bulk crystal] + 4 H₂O → Hf(OH)₄ + 4 HF", "eV": {"r²SCAN+rVV10": 4.99, "HSE06-D3(BJ)": 4.5, "rev-vdW-DF2": 4.17, "RPBE": 2.87, "ωB97M-V": 4.89}, "agreement": "The 4 methods with dispersion agree on the sign, and span 0.82 eV, or 16% of r²SCAN+rVV10's value. RPBE, without dispersion, has the same sign as r²SCAN+rVV10."}], "notes": ["With 4 OH, 1 OH lies under the surface, and no way there was calculated. So that state's energy isn't that of binding on top."], "states": {"about": "All of these are r²SCAN+rVV10's, unless a key names another method. An atom's number is its place in the cell, and a bonded neighbour is any atom within about 1.3 times the sum of the covalent radii. A slab's gap and edges are those of the whole thin slab at its k-points, surface states and underside included, so they aren't the material's own. Where a molecule has no bound empty level, its LUMO is a state of its box. The dipole is the whole cell's, and is positive where its positive end is on top. Numbers differ from state to state. Positions are those of the reacting atom, its ligands and their bonded neighbours, or of the atoms around a vacancy, with the vacuum along +z.", "each": [{"state": "the starting surface", "formula": "Hf₃₂F₁₂₈", "bonded_neighbours_Å": {"Hf30": "F148 1.87, F128 2.01, F134 2.02, F117 2.02, F139 2.04, F109 2.11"}, "bonds_that_tie_it_to_the_surface_Å": {"Hf30": [2.01, 2.02, 2.02, 2.04, 2.11]}, "bader_charges_e": {"Hf30": 2.91}, "gap_eV": {"r²SCAN+rVV10": 6.05, "HSE06-D3(BJ)": 7.61}, "band_edges_from_the_vacuum_eV": {"r²SCAN+rVV10": {"highest_filled": -10.83, "lowest_empty": -4.78}, "HSE06-D3(BJ)": {"highest_filled": -11.99, "lowest_empty": -4.38}}, "dipole_e_Å": 0.0, "positions_Å": "Hf30 4.20 6.51 17.83; F109 5.38 6.00 16.17; F117 4.10 4.52 18.15; F128 5.95 7.34 18.35; F134 3.69 8.34 17.14; F139 2.76 6.08 16.46; F148 3.32 6.80 19.46"}, {"state": "the surface with 3 OH on its Hf atom and 3 F fewer", "formula": "Hf₃₂H₃O₃F₁₂₅", "other_starts_relaxed_by_dft_lie_higher_by_eV": [0.08, 0.13, 0.18], "bonded_neighbours_Å": {"Hf30": "O158 1.88, O160 2.08, O162 2.09, F138 2.07, F133 2.08, F109 2.13"}, "bonds_that_tie_it_to_the_surface_Å": {"Hf30": [2.07, 2.08, 2.13]}, "ligands'_bonds_to_metal_atoms_Å": ["OH: O158–Hf30 1.88", "OH: O160–Hf21 2.24, O160–Hf30 2.08", "OH: O162–Hf24 2.20, O162–Hf30 2.09"], "rise_from_its_starting_place_Å": 0.06, "bader_charges_e": {"Hf30": 2.83, "O158": -1.23, "O160": -1.27, "O162": -1.29, "sum over the ligands": -1.91}, "gap_eV": {"r²SCAN+rVV10": 5.04, "HSE06-D3(BJ)": 6.41}, "dipole_e_Å": 0.51}, {"state": "the surface with 4 OH on its Hf atom and 4 F fewer", "formula": "Hf₃₂H₄O₄F₁₂₄", "other_starts_relaxed_by_dft_lie_higher_by_eV": [0.11, 0.11, 0.36], "bonded_neighbours_Å": {"Hf30": "O157 1.88, O163 2.09, O159 2.11, O161 2.11, F136 2.10, F109 2.15"}, "bonds_that_tie_it_to_the_surface_Å": {"Hf30": [2.1, 2.15]}, "ligands'_bonds_to_metal_atoms_Å": ["OH: O157–Hf30 1.88", "OH: O159–Hf29 2.15, O159–Hf30 2.11", "OH: O161–Hf24 2.18, O161–Hf30 2.11", "OH: O163–Hf21 2.24, O163–Hf30 2.09"], "rise_from_its_starting_place_Å": 0.08, "bader_charges_e": {"Hf30": 2.8, "O157": -1.23, "O159": -1.25, "O161": -1.29, "O163": -1.27, "sum over the ligands": -2.56}, "gap_eV": {"r²SCAN+rVV10": 5.05, "HSE06-D3(BJ)": 6.42}, "band_edges_from_the_vacuum_eV": {"r²SCAN+rVV10": {"highest_filled": -9.26, "lowest_empty": -4.21}, "HSE06-D3(BJ)": {"highest_filled": -10.21, "lowest_empty": -3.79}}, "dipole_e_Å": 0.47, "positions_Å": "Hf21 7.58 8.72 17.88; Hf24 2.94 2.72 17.87; Hf29 2.69 10.12 17.00; Hf30 4.22 6.49 17.92; F109 5.40 6.04 16.17; F136 2.76 5.91 16.52; O157 3.24 7.09 19.40; H158 2.79 7.76 19.91; O159 3.83 8.30 16.90; H160 4.07 8.21 15.97; O161 4.23 4.42 18.33; H162 5.06 4.03 18.65; O163 6.09 7.18 18.54; H164 6.11 7.31 19.50"}, {"state": "H₂O", "formula": "H₂O", "bonded_neighbours_Å": {"H1": "O2 0.96"}, "bader_charges_e": {"H1": 0.57, "O2": -1.14}}, {"state": "HF", "formula": "HF", "bonded_neighbours_Å": {"H1": "F2 0.92"}, "bader_charges_e": {"H1": 0.72, "F2": -0.72}}, {"state": "the surface without its Hf atom and 4 F", "formula": "Hf₃₁F₁₂₄", "other_starts_relaxed_by_dft_lie_higher_by_eV": [0.05, 0.13, 0.31], "bonded_neighbours_Å": {"F136": "Hf30 1.91", "F115": "Hf24 1.88", "Hf21": "F126 1.88, F138 1.89, F108 2.01, F109 2.11, F125 2.13, F112 2.14", "Hf24": "F115 1.88, F140 1.89, F141 2.03, F116 2.07, F121 2.11, F130 2.13", "Hf29": "F143 1.86, F129 2.03, F123 2.05, F128 2.06, F127 2.06, F137 2.08", "Hf22": "F52 2.02, F50 2.03, F112 2.04, F53 2.04, F45 2.08, F118 2.08, F111 2.09", "F126": "Hf21 1.88", "Hf25": "F139 1.88, F131 1.91, F122 2.13, F141 2.14, F117 2.15, F114 2.16, F108 2.20"}, "gap_eV": {"r²SCAN+rVV10": 5.8, "HSE06-D3(BJ)": 7.39}, "dipole_e_Å": -0.1, "positions_Å": "Hf21 -1.84 -3.47 17.81; Hf22 -2.16 -6.42 15.01; Hf24 2.93 2.53 17.92; Hf25 -0.41 0.39 17.89; Hf29 2.57 10.26 16.90; F115 2.97 4.06 19.01; F126 -1.27 -4.56 19.22; F136 2.88 6.15 16.21"}, {"state": "Hf(OH)₄", "formula": "HfH₄O₄", "bonded_neighbours_Å": {"Hf1": "O4 1.93, O8 1.93, O6 1.93, O2 1.93"}, "bader_charges_e": {"Hf1": 2.69, "O2": -1.28, "O4": -1.28, "O6": -1.28, "O8": -1.28}, "homo_lumo_gap_eV": {"r²SCAN+rVV10": 6.77, "HSE06-D3(BJ)": 7.45}, "positions_Å": "Hf1 7.78 8.63 7.81; O2 6.85 7.10 7.09; H3 6.41 6.28 7.28; O4 7.29 10.20 6.80; H5 6.62 10.67 6.31; O6 7.31 8.85 9.66; H7 7.63 9.00 10.54; O8 9.69 8.36 7.67; H9 10.49 8.57 7.19"}, {"state": "HfF₄", "formula": "HfF₄", "bonded_neighbours_Å": {"Hf1": "F5 1.89, F2 1.89, F4 1.89, F3 1.89"}, "bader_charges_e": {"Hf1": 2.78, "F5": -0.69}}]}, "run_times": ["r²SCAN+rVV10 relaxation in our DFT code, with the learned potential PET-MAD choosing the steps, 17 runs (155 to 164 atoms): 59 to 349 s each on 16 vCPUs (AMD EPYC, Intel Xeon).", "r²SCAN+rVV10 single point in our DFT code, with a search for lower electronic states, 17 runs (155 to 164 atoms): 144 to 729 s each on 16 vCPUs (AMD EPYC, Intel Xeon).", "search for low forms with the learned potential PET-MAD and D3(BJ), 9 runs (155 to 164 atoms): 1,932 to 5,680 s each on 16 vCPUs (AMD EPYC, Intel Xeon).", "search for low forms with the learned potential PET-MAD and D3(BJ), 3 runs (155 to 160 atoms): 2,916 to 3,122 s each on 32 vCPUs (AMD EPYC).", "rev-vdW-DF2 single point in our DFT code, with a search for lower electronic states, 5 runs (155 to 164 atoms): 68 to 182 s each on 16 vCPUs (AMD EPYC, AMD EPYC 9755, Intel Xeon 6975P-C).", "RPBE single point in our DFT code, with a search for lower electronic states, 5 runs (155 to 164 atoms): 55 to 172 s each on 16 vCPUs (AMD EPYC, AMD EPYC 9755).", "HSE06-D3(BJ) single point in our DFT code, with a search for lower electronic states, 2 runs (155 to 160 atoms): 26 to 29 s each on one H200.", "ωB97M-V single point in our DFT code, with a search for lower electronic states, 2 runs (155 to 160 atoms): 72 to 75 s each on one H200.", "HSE06-D3(BJ) single point in our DFT code, with a search for lower electronic states (163 atoms): 1,560 s on 16 vCPUs (Intel Xeon).", "a run of our DFT code that needed more memory (163 atoms): 1,329 s on 16 vCPUs (AMD EPYC).", "ωB97M-V single point in our DFT code, with a search for lower electronic states, 3 runs (155 to 164 atoms): 77 to 86 s each on one H100.", "HSE06-D3(BJ) single point in our DFT code, with a search for lower electronic states, 2 runs (155 to 164 atoms): 26 to 28 s each on one H100.", "search for a molecule's low forms with the learned potential OrbMol-v2, 4 runs (2 to 9 atoms): 8 to 43 s each on 8 vCPUs (AMD EPYC, Intel Xeon).", "r²SCAN+rVV10 relaxation of a molecule in our DFT code, with the learned potential OrbMol-v2 choosing the steps, 4 runs (2 to 9 atoms): 12 to 36 s each on 16 vCPUs (AMD EPYC).", "r²SCAN+rVV10 single point of a molecule in our DFT code, with a search for lower electronic states, 4 runs (2 to 9 atoms): 32 to 92 s each on 8 vCPUs (AMD EPYC, AMD EPYC 9755).", "rev-vdW-DF2 single point of a molecule in our DFT code, with a search for lower electronic states, 4 runs (2 to 9 atoms): 18 to 50 s each on 8 vCPUs (AMD EPYC).", "RPBE single point of a molecule in our DFT code, with a search for lower electronic states, 4 runs (2 to 9 atoms): 9 to 32 s each on 8 vCPUs (AMD EPYC).", "HSE06-D3(BJ) single point of a molecule in our DFT code, with a search for lower electronic states, 2 runs (2 to 3 atoms): 19 to 20 s each on 8 vCPUs (AMD EPYC).", "ωB97M-V single point of a molecule in our DFT code, with a search for lower electronic states, 2 runs (2 to 3 atoms): 66 s each on 8 vCPUs (AMD EPYC).", "HSE06-D3(BJ) single point of a molecule in our DFT code, with a search for lower electronic states (9 atoms): 29 s on 16 vCPUs (AMD EPYC).", "ωB97M-V single point of a molecule in our DFT code, with a search for lower electronic states (9 atoms): 226 s on 16 vCPUs (Intel Xeon).", "HSE06-D3(BJ) single point of a molecule in our DFT code, with a search for lower electronic states (5 atoms): 11 s on one H200.", "ωB97M-V single point of a molecule in our DFT code, with a search for lower electronic states (5 atoms): 17 s on one H100.", "r²SCAN+rVV10 single point of the bulk crystal in our DFT code, with a search for lower electronic states (30 atoms): 32 s on 16 vCPUs (AMD EPYC).", "rev-vdW-DF2 single point of the bulk crystal in our DFT code, with a search for lower electronic states (30 atoms): 13 s on 16 vCPUs (AMD EPYC).", "RPBE single point of the bulk crystal in our DFT code, with a search for lower electronic states (30 atoms): 12 s on 16 vCPUs (AMD EPYC).", "HSE06-D3(BJ) single point of the bulk crystal in our DFT code, with a search for lower electronic states (30 atoms): 26 s on one H200.", "ωB97M-V single point of the bulk crystal in our DFT code, with a search for lower electronic states (30 atoms): 43 s on one H200."]}